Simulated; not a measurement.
{"series": "Loss of NH3 from MCl2(NH3) as a neutral molecule, in the gas", "what_changes": "the central atom, M", "about": "These values are gathered from the members' own records, and the series may have further members that aren't given here. A pair of members is compared in the methods that have both. The methods disagree on it if two put it in opposite orders, each by more than any stated margin, and it's otherwise too close to tell if one is within that margin. Signs are counted likewise. A percentage is null where the mean size is within the margin. Agreement between methods doesn't show that they're right.", "quantities": [{"quantity": "the reaction's enthalpy at 298 K, in kJ/mol", "methods_and_checks": ["Single points, in Gaussian bases, on PBE0-D3(BJ) structures, with shared vibrational and spin–orbit terms. CCSD(T) is in a triple-zeta basis, with MP2's correction to quadruple zeta. A member may never have been made. The check that follows covers only the members that are marked as within it. On 25 measured binding enthalpies of neutral ligands (mostly CO on transition metals, and amines and ethers on group 13), ωB97M-V is off by a mean of 13 kJ/mol (12%), and misses the marks that were set beforehand."], "members": [{"member": "CoCl2(NH3)", "note": "It's within the check.", "ωB97M-V": 100.6, "PBE0-D3(BJ)": 105.3, "r²SCAN-D4": 104.1, "ωB97M(2)": 102.8, "CCSD(T)": 106.2}, {"member": "NiCl2(NH3)", "note": "It's within the check. The DFT code warned of NiCl2 in CCSD(T) (reference not lowest), so that method's value is less sure.", "ωB97M-V": 116.6, "PBE0-D3(BJ)": 117.9, "r²SCAN-D4": 116.3, "ωB97M(2)": 118.3, "CCSD(T)": 118.4}, {"member": "ZnCl2(NH3)", "ωB97M-V": 82.5, "PBE0-D3(BJ)": 84.4, "r²SCAN-D4": 86.9, "ωB97M(2)": 84.2, "CCSD(T)": 86.6}, {"member": "SiCl2(NH3)", "ωB97M-V": 86.0, "PBE0-D3(BJ)": 94.8, "r²SCAN-D4": 92.3, "ωB97M(2)": 86.1, "CCSD(T)": 83.1}, {"member": "GeCl2(NH3)", "ωB97M-V": 83.8, "PBE0-D3(BJ)": 87.9, "r²SCAN-D4": 88.7, "ωB97M(2)": 83.9, "CCSD(T)": 80.4}, {"member": "SnCl2(NH3)", "ωB97M-V": 89.4, "PBE0-D3(BJ)": 90.7, "r²SCAN-D4": 92.0, "ωB97M(2)": 88.4, "CCSD(T)": 85.5}], "agreement": {"margin": 4.0, "all methods": {"on_each_member's_sign": {"agree": 6, "disagree": 0}, "on_each_pair's_order": {"agree": 9, "disagree": 0, "too_close_to_tell": 6}}, "PBE0-D3(BJ) against ωB97M-V": {"on_each_member's_sign": {"agree": 6, "disagree": 0}, "on_each_pair's_order": {"agree": 10, "disagree": 0, "too_close_to_tell": 5}, "mean_difference": 3.68, "mean_absolute_difference_as_percent_of_the_mean_size": 4.0, "mean_absolute_difference_in_changes_between_members_as_percent_of_their_mean_size": 22.2}, "r²SCAN-D4 against ωB97M-V": {"on_each_member's_sign": {"agree": 6, "disagree": 0}, "on_each_pair's_order": {"agree": 10, "disagree": 0, "too_close_to_tell": 5}, "mean_difference": 3.57, "mean_absolute_difference_as_percent_of_the_mean_size": 3.9, "mean_absolute_difference_in_changes_between_members_as_percent_of_their_mean_size": 18.2}, "ωB97M(2) against ωB97M-V": {"on_each_member's_sign": {"agree": 6, "disagree": 0}, "on_each_pair's_order": {"agree": 11, "disagree": 0, "too_close_to_tell": 4}, "mean_difference": 0.8, "mean_absolute_difference_as_percent_of_the_mean_size": 1.2, "mean_absolute_difference_in_changes_between_members_as_percent_of_their_mean_size": 10.0}, "CCSD(T) against ωB97M-V": {"on_each_member's_sign": {"agree": 6, "disagree": 0}, "on_each_pair's_order": {"agree": 10, "disagree": 0, "too_close_to_tell": 5}, "mean_difference": 0.217, "mean_absolute_difference_as_percent_of_the_mean_size": 3.9, "mean_absolute_difference_in_changes_between_members_as_percent_of_their_mean_size": 33.3}}}, {"quantity": "the length of the bond that breaks, in Å", "methods_and_checks": ["Relaxed in PBE0-D3(BJ), in the DFT code. On 33 measured gas-phase bond lengths, PBE0-D3(BJ) is off by a mean of 0.009 Å (0.5%), and passes the marks that were set beforehand."], "members": [{"member": "CoCl2(NH3)", "PBE0-D3(BJ)": 2.07}, {"member": "NiCl2(NH3)", "PBE0-D3(BJ)": 2.024}, {"member": "ZnCl2(NH3)", "PBE0-D3(BJ)": 2.11}, {"member": "SiCl2(NH3)", "PBE0-D3(BJ)": 2.035}, {"member": "GeCl2(NH3)", "PBE0-D3(BJ)": 2.181}, {"member": "SnCl2(NH3)", "PBE0-D3(BJ)": 2.376}]}]}